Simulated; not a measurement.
{"formula": "LiSrFeF6", "space_group": "P2_1/c", "property": "electric field gradients and quadrupole couplings", "method": {"name": "r²SCAN+U (U = 2.5 eV on Fe)", "program": "dft", "known_error": "In our tests on 74 crystals, none a known magnet or with a U, 83 quadrupole couplings lay typically 10% from the measured ones, but small ones can be far off, and in four salts with nearly degenerate d orbitals Fe's Mössbauer splittings were mostly 1.6 to 3 times too large."}, "notes": ["The gradients are for atoms at rest. Vzz is the tensor's principal value of largest size. A coupling is the size of eQVzz/h, for the isotope's tabulated quadrupole moment Q (Stone, IAEA, INDC(NDS)-0833, 2021). A site's number counts its element's sites in the structure's order.", "The gradients are those of the magnetic state, whose order, uneven filling of the orbitals or slight distortion can give a site a gradient or an asymmetry that the structure's symmetry forbids. Where it makes a site's atoms differ, the largest is given. An NQR line leaves out the hyperfine field of that order, which would split it.", "The remaining notes are on the crystal's structure and ground state.", "In our tests on five chlorides and bromides, the gap in r²SCAN with a U was up to 1.5 eV too narrow. We have tested no fluoride, whose gap may be several eV too narrow.", "r²SCAN+U can choose the wrong magnetic order, or give one to a crystal that really has none."], "caution": "Some of these results are doubtful; see the notes after them.", "values": {"sites": {"Li": {"Vzz_1e21_V_per_m2": -0.059, "asymmetry": 0.66, "Vzz_axis": "towards a neighbouring F", "isotope": "7Li", "quadrupole_coupling_size_MHz": 0.057, "highest_NQR_line_MHz": 0.03}, "Sr": {"Vzz_1e21_V_per_m2": -1.87, "asymmetry": 0.16, "isotope": "87Sr", "quadrupole_coupling_size_MHz": 13.8, "highest_NQR_line_MHz": 2.3}, "Fe": {"Vzz_1e21_V_per_m2": 0.99, "asymmetry": 0.85}, "F1": {"Vzz_1e21_V_per_m2": 5.06, "asymmetry": 0.32}, "F2": {"Vzz_1e21_V_per_m2": 6.47, "asymmetry": 0.12}, "F3": {"Vzz_1e21_V_per_m2": 6.33, "asymmetry": 0.3}, "F4": {"Vzz_1e21_V_per_m2": 5.54, "asymmetry": 0.47}, "F5": {"Vzz_1e21_V_per_m2": 6.12, "asymmetry": 0.35}, "F6": {"Vzz_1e21_V_per_m2": 4.79, "asymmetry": 0.28}}}, "structure": {"cell": {"a": 5.306, "b": 8.696, "c": 10.228, "beta": 92.68}, "sites": [["Li", "4e", 0.2039, 0.0814, 0.2598], ["Sr", "4e", 0.2504, 0.7005, 0.5029], ["Fe", "4e", 0.2932, 0.0828, 0.7399], ["F", "4e", 0.0247, 0.0406, 0.8632], ["F", "4e", 0.11, 0.2331, 0.6393], ["F", "4e", 0.1293, 0.5861, 0.148], ["F", "4e", 0.3834, 0.2421, 0.3519], ["F", "4e", 0.4053, 0.5939, 0.8566], ["F", "4e", 0.5125, 0.5371, 0.363]], "relaxed_in": "r²SCAN+U (U = 2.5 eV on Fe)", "starting_structure": "a calculated one from the Materials Project"}, "ground_state": {"method": "r²SCAN+U", "program": "dft", "energy_above_hull_meV_per_atom": 0, "magnetic_order": "antiferromagnetic", "kind_of_order_is_decided_in_this_method": false}, "notes_on_the_results": {"notes": ["Where the asymmetry is near 1, Vzz's sign and axis say little.", "The remaining notes are on the crystal's structure and ground state.", "The magnetic order is undecided, since the lowest states are too close to rank with confidence."]}, "run_times": {"this_property": ["r²SCAN+U single point with electric field gradients (36 atoms, 90 k-points, spin-polarised): 82 s on 16 vCPUs (AMD EPYC)."]}}